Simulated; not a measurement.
{"formula": "GaF3", "space_group": "R-3c", "property": "self-trapping of a carrier as a small polaron", "of": {"carrier": "electron"}, "method": {"name": "r²SCAN supercell at one k-point, searched from several distortions in PBEsol, with the carrier's self-interaction avoided by taking its energy from an orbital of the distorted, neutral cell and its forces from a run with a twentieth of it, and corrected for the cell's size", "program": "VASP 6.6.1, with our DFT code for the permittivities, and pydefect 0.10.1 for the correction", "known_error": "In 34 cases in oxides and halides, of which only three were free holes, it agreed with measurement on whether a carrier traps itself."}, "notes": ["A starting distortion around a single atom was calculated for Ga, and for no other element.", "The remaining notes are on the crystal's structure and ground state.", "The gap of a halide in r²SCAN is typically 25 to 35% too narrow, by our tests."], "values": {"trapping_energy_eV": 0.0}, "structure": {"cell": {"a": 4.936, "c": 13.1}, "sites": [["Ga", "6b", 0, 0, 0], ["F", "18e", 0.3805, 0, 0.25]], "relaxed_in": "r²SCAN", "starting_structure": "a measured one from the Crystallography Open Database"}, "ground_state": {"method": "r²SCAN", "program": "our DFT code", "energy_above_hull_meV_per_atom": 0, "magnetic_order": "none"}, "notes_on_the_results": {"notes": ["The supercell has 64 atoms, and its images lie 9.9 Å apart. In that cell, at one mean-value k-point, away from Γ, VASP relaxed two starting distortions with PBEsol, and then with r²SCAN the lowest that stayed localised and the likeliest that didn't. In r²SCAN, at that k-point, the undistorted cell's lowest empty orbital is 65% on Ga and 35% on F, counting only what lies within spheres about the atoms, which would miss much of it if it is s-like.", "No self-trapped electron was found. Held on a single Ga (one with 6 F neighbours), it costs 0.27 eV more than a free electron at the conduction-band bottom, and is on the verge of spreading out. So the trapping energy is given as 0. A large polaron, wider than the cell, isn't ruled out."]}, "run_times": {"this_property": ["Our DFT code, r²SCAN single point (8 atoms, 100 k-points): 3 s on 4 vCPUs (AMD EPYC 9R45).", "Our DFT code, r²SCAN DFPT Γ-point phonons, permittivity and Born charges with their ground state (8 atoms, 100 k-points, further k-points of its own for the field's response): 25 s on 4 vCPUs (AMD EPYC).", "pydefect, finite-size charge corrections, 3 runs: 2 s each on 4 vCPUs (AMD EPYC), summing to 6 s."]}}